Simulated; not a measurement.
{"property": "migration barrier, by several methods", "host": "SnO", "host_structure": "tetragonal", "defect": "interstitial F", "charge": -1, "unpaired_electrons": 0, "definition": "The highest point of the lowest path that was found on which the guest can travel without end in at least one direction, counted from the defect's lowest form (a form is a relaxed local minimum), at a fixed charge and spin. As for diffusion in equilibrium, the path needn't pass through that form, though a guest that starts there has to get out of it first. The guest may take a host atom's site while that atom stays beside it (within 3.3 Å for the lowest form, unless the path has a lower one, and about 4.7 Å on the way, or 0.3 Å more in the larger cell). It leaves out the energy to form the defect, and any trapping at others. That path is r²SCAN's, for travel within the (0 0 1) plane. A rough first look in r²SCAN tried the charges +1 and −1. This one was taken as the lowest of those over part of the gap. It needn't be the stable one at a given Fermi level.", "in_every_method": "The structures are r²SCAN's, in fixed supercells on the host's r²SCAN lattice, and the other methods' values are at those. A method shares the doubts of those that it builds on. There is no zero-point, thermal or spin–orbit term, and the two functionals have no added dispersion term. The values are for supercells with no spin polarisation, and a state with opposite moments on two parts of the defect can be lower. A charged cell has a uniform background, and no correction, which would nearly cancel in a barrier.", "check_against_measurements": "The only measured barriers of interstitials in oxides were of H, Li and He in TiO₂, SnO₂ and In₂O₃. The methods agreed far better with each other than with those. The search can miss a lower form or path, which no later method would mend, and a measured barrier can include trapping or be along a harder direction.", "methods": [{"method": "r²SCAN", "program": "dft", "how": "Plane-wave PAW DFT, on the host's r²SCAN lattice, with the supercell fixed and all atoms free. Forms were relaxed from many starts and joined by climbing-image elastic bands, in r²SCAN at 420 eV, in 64 sites with one mean-value k-point. The search then went on from its low forms and hops in 216 sites with one mean-value k-point. In all it took 85 relaxations and 55 bands in r²SCAN. r²SCAN's barrier is from single points on the deciding structures, at 520 eV with 2×2×2 k-points. Those runs were made earlier, and aren't among the times below.", "known_error": "It missed 5 measured barriers in oxides by 0.42 eV on average (at worst 1.16 too low).", "barrier_eV": 0.17}, {"method": "HSE06", "program": "dft", "how": "r²SCAN's value, plus the change from r²SCAN to HSE06 in self-consistent single points, in 64 sites at 520 eV with one mean-value k-point.", "known_error": "It missed 5 measured barriers in oxides by 0.44 eV on average (at worst 1.17 too low).", "barrier_eV": 0.12}, {"method": "RPA+ on r²SCAN's orbitals", "program": "dft", "how": "r²SCAN's value, plus the change from r²SCAN to exact exchange with random-phase correlation and a local short-range correction, evaluated once on r²SCAN's orbitals. That is for the whole cell of 64 sites at 500 eV, without the cores' correlation, at the one k-point (½, ½, 0).", "known_error": "It missed 5 measured barriers in oxides by 0.47 eV on average (at worst 1.16 too low). Another k-point moved its change by up to 0.24 eV in a test with a small gap, and by 0.03 or less in four others.", "barrier_eV": 0.15, "each_run_with_its_scf": ["17.4 minutes on 32 vCPUs, with 18 GiB", "18.6 minutes on 32 vCPUs, with 18 GiB"]}, {"method": "RPA+ on HSE06's orbitals", "program": "dft", "how": "HSE06's value, plus the change from HSE06 to exact exchange with random-phase correlation and a local short-range correction, evaluated once on HSE06's orbitals. That is for the whole cell of 64 sites at 500 eV, without the cores' correlation, at the one k-point (½, ½, 0).", "known_error": "It missed 5 measured barriers in oxides by 0.47 eV on average (at worst 1.16 too low). Other k-points moved its change by up to 0.05 eV in five hops in Si and Ge.", "barrier_eV": 0.16, "each_run_with_its_scf": ["22.2 minutes on 32 vCPUs, with 30 GiB", "24.3 minutes on 32 vCPUs, with 30 GiB"]}, {"method": "CCSD(T) embedded in RPA+", "program": "dft", "how": "The value in RPA+ on HSE06's orbitals, plus the change when coupled cluster with singles, doubles and perturbative triples replaces it for a region around the defect, in the same cell and at the same k-point. It keeps about 8 to 11 virtual natural orbitals for each occupied one, with an MP2 correction for more. The rest of the crystal stays in RPA+.", "known_error": "It missed 5 measured barriers in oxides by 0.46 eV on average (at worst 1.13 too low). A larger region or more virtual orbitals moved it by up to 0.03 eV in five simple closed-shell hops.", "why_null": "It wasn't run, since a region of whole shells, with all the nearest neighbours of the atoms that change, would have over about 48 occupied orbitals, the limit that was set for these machines' memory.", "barrier_eV": null}], "structures": {"about": "r²SCAN's places in the smaller cell, in Å, of the atoms near the change, at the minimum and then at the saddle, where like atoms are paired by nearness. The saddle needn't lie beside the minimum, so the arrows needn't show a single hop, and an atom's periodic image may be nearer to the guest than the place that is shown.", "unit_cell_ang": [[3.808, 0.0, 0.0], [0.0, 3.808, 0.0], [0.0, 0.0, 4.94]], "supercell_ang": [[-7.615, 7.615, 0.0], [-7.615, -7.615, 0.0], [7.615, 0.0, 9.879]], "atoms": ["F 0.00 0.00 0.00 → -0.94 -0.94 1.18", "Sn 0.00 0.02 2.69 → 0.20 0.22 2.61", "Sn -1.85 -1.84 -0.25 → -2.09 -2.09 -0.25", "O 0.00 -1.98 -1.49 → -0.13 -2.04 -1.28", "O -1.99 0.01 -1.48 → -2.05 -0.12 -1.27", "Sn 0.00 0.01 -2.48 → -0.12 -0.10 -2.43", "O 1.99 0.01 -1.48 → 1.79 -0.10 -1.34", "O 0.00 2.00 -1.48 → -0.11 1.81 -1.33", "Sn 1.85 -1.84 -0.25 → 1.83 -1.92 -0.13", "Sn -1.85 1.86 -0.25 → -1.94 1.84 -0.13", "Sn 1.85 1.86 -0.25 → 1.84 1.85 -0.17", "O 0.00 -1.93 3.81 → 0.15 -1.76 3.62", "O -1.94 0.02 3.82 → -1.77 0.16 3.64", "Sn 0.00 -3.75 2.54 → 0.04 -3.72 2.48", "Sn -3.76 0.02 2.55 → -3.73 0.05 2.49"]}, "run_times": ["r²SCAN single point, in the DFT code, 2 runs (65 atoms): 10 to 11 s each on 16 vCPUs (AMD EPYC).", "HSE06 single point, in the DFT code, 2 runs (65 atoms): 45 s each on 16 vCPUs (AMD EPYC).", "RPA+ single point on r²SCAN's orbitals, in the DFT code, 2 runs (65 atoms): 1,043 to 1,116 s each on 32 vCPUs (AMD EPYC).", "RPA+ single point on HSE06's orbitals, in the DFT code, 2 runs (65 atoms): 1,337 to 1,458 s each on 32 vCPUs (AMD EPYC)."]}